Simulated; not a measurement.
{"formula": "In4Sn3O12", "space_group": "P1", "property": "a calculation that gave no result", "of": {"calculation": "a switching path"}, "method": {"name": "a switching path, for the crystal as relaxed in r²SCAN", "program": "The DFT code for the ground state"}, "notes": ["The remaining notes are on the crystal's structure and ground state.", "The gap of an oxide of Zn, Cd, In or tetravalent Sn in r²SCAN is often half the real one."], "structure": {"cell": {"a": 6.214, "b": 6.28, "c": 12.418, "alpha": 99.69, "beta": 99.26, "gamma": 99.4}, "sites": [["In", "1a", 0, 0, 0], ["In", "1a", 0.0014, 0.0001, 0.5053], ["In", "1a", 0.0874, 0.2599, 0.2806], ["In", "1a", 0.2528, 0.5538, 0.0445], ["In", "1a", 0.5366, 0.1795, 0.6495], ["In", "1a", 0.7051, 0.4706, 0.9129], ["In", "1a", 0.7098, 0.4728, 0.4164], ["In", "1a", 0.79, 0.7312, 0.6952], ["Sn", "1a", 0.0821, 0.2639, 0.7804], ["Sn", "1a", 0.2546, 0.5438, 0.5466], ["Sn", "1a", 0.3961, 0.8681, 0.8461], ["Sn", "1a", 0.3989, 0.8659, 0.3477], ["Sn", "1a", 0.5314, 0.1893, 0.147], ["Sn", "1a", 0.7909, 0.7311, 0.1917], ["O", "1a", 0.0806, 0.9118, 0.2917], ["O", "1a", 0.0861, 0.9382, 0.8072], ["O", "1a", 0.2168, 0.2991, 0.6443], ["O", "1a", 0.2191, 0.2773, 0.1373], ["O", "1a", 0.2939, 0.5526, 0.8727], ["O", "1a", 0.2999, 0.5591, 0.3832], ["O", "1a", 0.3417, 0.9788, 0.5006], ["O", "1a", 0.3511, 0.9564, 0.01], ["O", "1a", 0.4379, 0.7722, 0.684], ["O", "1a", 0.4612, 0.7522, 0.1928], ["O", "1a", 0.4808, 0.1815, 0.8179], ["O", "1a", 0.4924, 0.1754, 0.3099], ["O", "1a", 0.5633, 0.452, 0.5561], ["O", "1a", 0.5738, 0.4406, 0.0571], ["O", "1a", 0.7076, 0.8056, 0.8861], ["O", "1a", 0.7156, 0.8106, 0.3901], ["O", "1a", 0.7977, 0.0399, 0.1412], ["O", "1a", 0.808, 0.4504, 0.2523], ["O", "1a", 0.8265, 0.0466, 0.6458], ["O", "1a", 0.8275, 0.4453, 0.7567], ["O", "1a", 0.9671, 0.6919, 0.0608], ["O", "1a", 0.9795, 0.2852, 0.9337], ["O", "1a", 0.9858, 0.6834, 0.5573], ["O", "1a", 0.9874, 0.2875, 0.4392]], "relaxed_in": "r²SCAN", "starting_structure": "a calculated one from the Materials Project"}, "ground_state": {"method": "r²SCAN", "program": "dft", "energy_above_hull_meV_per_atom": 39, "magnetic_order": "none"}, "notes_on_the_results": {"notes": ["The polarisation would be the change from a reference, a non-polar structure halfway to the reversed crystal, and each one that DFT was given couldn't be relaxed, or changed too far as it relaxed. The search found only far references, which take a large shear, or a shift of over 1.2 Å for some atom or 0.56 Å as a root mean square. A real crystal may well not switch by so long a route. Of three far references that were found, DFT was given only the one that a learned potential, PET-OMat, chose after relaxing each itself. No value here is the potential's."]}, "run_times": {"this_calculation": ["The learned potential PET-OMat, screening of polarisation-switching paths (38 atoms, 3 paths): 69 s on 4 vCPUs (AMD EPYC).", "r²SCAN relaxation, 2 runs (38 atoms): 25 s (50 k-points, 2 steps) and 65 s (24 k-points, 17 steps) on 16 vCPUs (AMD EPYC).", "r²SCAN single point (38 atoms, 90 k-points): 35 s on 16 vCPUs (AMD EPYC).", "Together these used 38 vCPU-minutes."]}}